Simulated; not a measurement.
{"formula": "La2Ru2Cu", "space_group": "C2/c", "property": "orbital make-up of the electronic states", "method": {"name": "r²SCAN, with Löwdin's projections of the states", "program": "our DFT code", "known_error": "In our tests on 61 crystals, our DFT code and VASP agreed within 0.05 eV on a centre and 1 point on a share nine times in ten, but another choice of orbitals often changes a share by 10 to 60% of itself, and typically moves a centre by 0.1 eV, or by 0.3 for an early metal's d and 0.7 for a metal's p."}, "notes": ["Our DFT code projects the states on free atoms' orbitals, made orthogonal by Löwdin's method, and our own script averages over energy, so counts and shares are approximate.", "A shell's centre is the mean energy of the middle 80% of its filled states, over all its element's atoms, and its marks are the means around their 10% and 90% points. Its count includes its share of the bonds, so a formally empty shell has one too.", "Energies are from the Fermi level, and states are counted down to −12 eV, or −17 for La 5d. A shell may have gaps between its marks, so its centre is a mean and needn't be a level. Weight in a distant band can pull a mark far out, and the centre too.", "Densities of states are of both spins, and are converged to about 5%, except beside narrow peaks and in dips. Those at the Fermi level are averaged over about 0.1 eV, so beside a steep edge they take in its tail.", "The rest of the states lies in shells that aren't named, such as most elements' outer s, or in no orbital, as between the atoms. Most metals' empty p shells aren't projected on, so their neighbours' counts and shares take in part of that weight.", "The d shell of La is wide enough to take in part of the neighbours' states, so its weight in the filled states and at the Fermi level can be too high.", "The f shell of La is empty in the free atom, so its count is mixed in from other states, and its weight in the filled states and at the Fermi level depends much on the projection."], "values": {"filled_shells": {"La 5d": {"electrons_per_atom": 2.2, "centre_eV": -2.24, "lower_mark_eV": -4.1, "upper_mark_eV": -0.6}, "La 4f": {"electrons_per_atom": 0.2, "centre_eV": -1.55, "lower_mark_eV": -3.2, "upper_mark_eV": -0.4}, "Ru 4d": {"electrons_per_atom": 7.4, "centre_eV": -1.94, "lower_mark_eV": -3.6, "upper_mark_eV": -0.6}, "Cu 3d": {"electrons_per_atom": 9.7, "centre_eV": -2.9, "lower_mark_eV": -3.5, "upper_mark_eV": -1.6}}, "states_at_the_fermi_level_per_eV_per_atom": 0.58, "mean_states_per_eV_per_atom_in_ranges_from_the_fermi_level": {"−1.5 to 0 eV": 1.16, "−0.3 to 0 eV": 0.48, "0 to 0.3 eV": 0.71, "0 to 1.5 eV": 0.79}, "shares_at_the_fermi_level_percent": {"Ru 4d": 47, "La 5d": 31, "La 4f": 4, "Cu 3d": 3, "the rest": 15}, "states_at_the_fermi_level_per_eV_per_atom_of_its_element": {"La 5d": 0.45, "La 4f": 0.053, "Ru 4d": 0.68, "Cu 3d": 0.098}}, "structure": {"cell": {"a": 9.361, "b": 5.508, "c": 8.504, "beta": 104.66}, "sites": [["La", "8f", 0.1417, 0.1687, 0.1421], ["Ru", "8f", 0.1412, 0.3825, 0.5149], ["Cu", "4e", 0, 0.6348, 0.25]], "relaxed_in": "r²SCAN", "starting_structure": "a calculated one from the Alexandria database"}, "ground_state": {"method": "r²SCAN", "program": "our DFT code", "energy_above_hull_meV_per_atom": 77, "magnetic_order": "none"}, "notes_on_the_results": {"notes": ["Within 1.5 eV of the Fermi level the density of states, per eV and atom and averaged over about 0.1 eV, is highest (1.90) at −1.45 eV. Within 1.5 eV of the Fermi level it is lowest (0.44) at −0.15 eV."]}, "run_times": {"this_property": ["Our DFT code, r²SCAN single point with density of states (10 atoms, 320 k-points, 1,568-point k-mesh for the density of states): 76 s on 16 vCPUs (Intel Xeon)."]}}